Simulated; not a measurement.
{"formula": "LaCu5P3", "space_group": "Cmcm", "property": "optical response and colour of a metal", "method": {"name": "r²SCAN", "program": "dft", "known_error": "In our tests on 21 metals, its reflectance near 633 nm missed the measured one by 4 percentage points in the median, but by 19 to 28 in copper, TiN and AuAl₂, and in an earlier test by 38 in VN."}, "notes": ["The spectrum is that of independent particles, without local fields or spin–orbit coupling. The free electrons' damping isn't calculated, but taken as 0.1 eV. The transitions between bands are smeared by 0.1 eV, and their lifetimes, which would smooth peaks and dips, are left out.", "A reflectance is a flat surface's at normal incidence, and the colour is that of its mirror reflection in daylight. They and ε are means over polarisations. The film is free-standing and has that mean ε, and the sunlight is AM1.5G. The sphere is far smaller than the wavelength, and a value for a range is a mean over photon energy.", "r²SCAN puts the filled d bands of Cu too high, so any transitions from them begin too low, in a true metal by some tenths of an eV. r²SCAN misplaces the f levels of La, so the transitions from or to them are unreliable.", "The lowest plasmon is taken as the first energy at which ε₁ rises through zero with an ε₂ under 2, or under 5 if that zero is sharp. The strongest peak of energy loss can lie far higher. Over 8 eV ε₁ often grazes zero, so the plasmon can be many eV wide, and another zero could have counted. Its energy hasn't been tested against measurement."], "structure": {"cell": {"a": 3.835, "b": 12.182, "c": 11.501}, "sites": [["La", "4c", 0, 0.1659, 0.25], ["Cu", "4a", 0, 0, 0], ["Cu", "8f", 0, 0.1909, 0.5608], ["Cu", "8f", 0, 0.4438, 0.1437], ["P", "4c", 0, 0.8841, 0.25], ["P", "8f", 0, 0.3783, 0.5524]], "relaxed_in": "r²SCAN", "starting_structure": "a calculated one from the Alexandria database"}, "values": {"unscreened_plasma_energy_of_free_electrons_eV": 2.86, "least_unscreened_plasma_energy_over_polarisations_eV": 2.33, "polarisation_of_plasmon_and_onset": "along a", "lowest_plasmon_eV": 16.13, "interband_onset_eV": null, "reflectance_percent": {"450 nm": 48, "550 nm": 53, "633 nm": 46, "650 nm": 45}, "permittivity_at_633_nm": {"ε1": 13, "ε2": 17}, "interband_ε2": {"0.5 eV": 28, "0.75 eV": 16, "1 eV": 13, "1.25 eV": 15, "1.5 eV": 18, "2 eV": 18, "3 eV": 15, "5 eV": 8.2}, "colour_CIELAB": {"L*": 76, "a*": -4, "b*": 2, "C*": 5}, "sunlight_absorbed_by_an_opaque_piece_percent": 52, "daylight_through_a_10_nm_film_percent": 21, "width_of_hyperbolic_range_eV": 0.0, "absorption_of_a_small_sphere_in_water_um2_per_um3": {"400 to 700 nm": 12, "700 to 1350 nm": 5.0}, "mean_interband_ε2_from_800_to_2500_nm": 17}, "ground_state": {"method": "r²SCAN", "program": "dft", "energy_above_hull_meV_per_atom": 2, "magnetic_order": "none"}, "notes_on_the_results": {"notes": ["The free electrons' plasma energy is 2.86 eV (3.3 along a, 2.9 along b and 2.3 along c). The plasmon is given for light polarised along a, where the crystal conducts best. That polarisation's ε₁ first rises through zero at 0.85 eV, but with an ε₂ of 11 that is too damped to count as a plasmon. The lowest zero that is sharp, or has little loss, is the plasmon at 16.13 eV.", "Up to 8 eV, the mean ε₂ of the transitions between bands has a local peak of 24 at 2.2 eV. For light polarised along a, the ε₂ of the transitions between bands is already over 1 at 0.3 eV, the lowest energy that is looked at, so no onset is given. A clear window, in which it stays under 1 just above the plasmon, is looked for only where the plasmon lies under 5 eV.", "The absorption of a small sphere of it in water has no strong, clear peak between 0.5 and 5 eV, but rises to 53 μm² per μm³ by 5 eV. The sphere's plasmon needs ε₁ near −3.5 and a small ε₂.", "From 3.63 eV to 4.94 eV, ε₁ is negative for one polarisation and positive for another, and that is the widest of several such stretches. But to count as hyperbolic it has to be larger in size than ε₂ in both, and no such range is 0.05 eV wide. Within that stretch it comes nearest at 3.76 eV, where ε is −0.93 + 12i along a, 1.9 + 9.9i along b and −0.16 + 10i along c."]}, "run_times": {"this_property": ["r²SCAN single point with independent-particle optics (18 atoms, 240 k-points, 120-point k-mesh for the optics, 228 bands, k·p interpolation between the k-points): 52 s on 16 vCPUs (AMD EPYC)."]}}